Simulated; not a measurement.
{"formula": "Hf3ZrRh4", "space_group": "R-3m", "property": "orbital make-up of the electronic states", "method": {"name": "r²SCAN, with Löwdin's projections of the states", "program": "our DFT code", "known_error": "In our tests on 61 crystals, our DFT code and VASP agreed within 0.05 eV on a centre and 1 point on a share nine times in ten, but another choice of orbitals often changes a share by 10 to 60% of itself, and typically moves a centre by 0.1 eV, or by 0.3 for an early metal's d and 0.7 for a metal's p."}, "notes": ["Our DFT code projects the states on free atoms' orbitals, made orthogonal by Löwdin's method, and our own script averages over energy, so counts and shares are approximate.", "A shell's centre is the mean energy of the middle 80% of its filled states, over all its element's atoms, and its marks are the means around their 10% and 90% points. Its count includes its share of the bonds, so a formally empty shell has one too.", "Energies are from the Fermi level, and states are counted down to −12 eV, or −17 for Hf 5d and Zr 4d. A shell may have gaps between its marks, so its centre is a mean and needn't be a level. Weight in a distant band can pull a mark far out, and the centre too.", "Densities of states are of both spins, and are converged to about 5%, except beside narrow peaks and in dips. Those at the Fermi level are averaged over about 0.1 eV, so beside a steep edge they take in its tail.", "The rest of the states lies in shells that aren't named, such as most elements' outer s, or in no orbital, as between the atoms. Most metals' empty p shells aren't projected on, so their neighbours' counts and shares take in part of that weight.", "These states are calculated without spin–orbit coupling, which would split Hf 5d."], "structure": {"cell": {"a": 4.55, "c": 23.348}, "sites": [["Hf", "3a", 0, 0, 0], ["Hf", "6c", 0, 0, 0.2485], ["Zr", "3b", 0, 0, 0.5], ["Rh", "6c", 0, 0, 0.1137], ["Rh", "6c", 0, 0, 0.3714]], "relaxed_in": "r²SCAN", "starting_structure": "a calculated one from the Alexandria database"}, "values": {"filled_shells": {"Hf 5d": {"electrons_per_atom": 2.8, "centre_eV": -3.21, "lower_mark_eV": -5.0, "upper_mark_eV": -0.6}, "Zr 4d": {"electrons_per_atom": 2.9, "centre_eV": -2.5, "lower_mark_eV": -4.7, "upper_mark_eV": -0.3}, "Rh 4d": {"electrons_per_atom": 8.3, "centre_eV": -3.29, "lower_mark_eV": -4.7, "upper_mark_eV": -1.7}}, "states_at_the_fermi_level_per_eV_per_atom": 0.79, "mean_states_per_eV_per_atom_in_ranges_from_the_fermi_level": {"−1.5 to 0 eV": 0.5, "−0.3 to 0 eV": 0.65, "0 to 0.3 eV": 0.7, "0 to 1.5 eV": 0.98}, "shares_at_the_fermi_level_percent": {"Rh 4d": 36, "Hf 5d": 29, "Zr 4d": 17, "the rest": 19}, "states_at_the_fermi_level_per_eV_per_atom_of_its_element": {"Hf 5d": 0.61, "Zr 4d": 1.06, "Rh 4d": 0.57}}, "ground_state": {"method": "r²SCAN", "program": "our DFT code", "energy_above_hull_meV_per_atom": 72, "magnetic_order": "none"}, "notes_on_the_results": {"notes": ["Within 1.5 eV of the Fermi level the density of states, per eV and atom and averaged over about 0.1 eV, is highest (1.34) at +1.20 eV. Within 1.5 eV of the Fermi level it is lowest (0.25) at −1.10 eV."]}, "run_times": {"this_property": ["Our DFT code, r²SCAN single point with density of states (8 atoms, 9×9×9 k-mesh, 17×17×17 k-mesh for the density of states): 27 s on 16 vCPUs (AMD EPYC)."]}}